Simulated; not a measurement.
{"formula": "Rb3CaHg2Cl9", "space_group": "P-3m1", "property": "orbital make-up of the electronic states", "method": {"name": "r²SCAN+rVV10, with Löwdin's projections of the states", "program": "our DFT code", "known_error": "In our tests on 61 crystals, our DFT code and VASP agreed within 0.05 eV on a centre and 1 point on a share nine times in ten, but another choice of orbitals often changes a share by 10 to 60% of itself, and typically moves a centre by 0.1 eV, or by 0.3 for an early metal's d and 0.7 for a metal's p."}, "notes": ["Our DFT code projects the states on free atoms' orbitals, made orthogonal by Löwdin's method, and our own script averages over energy, so counts and shares are approximate.", "A shell's centre is the mean energy of the middle 80% of its filled states, over all its element's atoms, and its marks are the means around their 10% and 90% points. Its count includes its share of the bonds, so a formally empty shell has one too.", "Energies are from the valence-band top, and states are counted down to −17 eV. A shell may have gaps between its marks, so its centre is a mean and needn't be a level. Weight in a distant band can pull a mark far out, and the centre too.", "The shares of the highest filled and the lowest empty state are means over any states that are degenerate with them. Those within 0.3 eV can differ, since a flatter band nearby can outweigh that state.", "The empty d shell of Ca is projected on for the shares, and not for the counts.", "The d shell of Ca is wide enough to take in part of the neighbours' states, so its weight in the filled states can be too high.", "These states are calculated without spin–orbit coupling, which would split Hg 5d and Rb 4p.", "The remaining notes are on the crystal's structure and ground state.", "The gap of a halide in r²SCAN+rVV10 is typically 25 to 35% too narrow, by our tests."], "caution": "Some of these results are doubtful; see the notes after them.", "structure": {"cell": {"a": 7.46, "c": 9.142}, "sites": [["Rb", "1a", 0, 0, 0], ["Rb", "2d", "1/3", "2/3", 0.3266], ["Ca", "1b", 0, 0, 0.5], ["Hg", "2d", "1/3", "2/3", 0.8349], ["Cl", "3e", 0.5, 0, 0], ["Cl", "6i", 0.1676, 0.8324, 0.6687]], "relaxed_in": "r²SCAN+rVV10", "starting_structure": "a calculated one from the Alexandria database"}, "values": {"filled_shells": {"Rb 4p": {"electrons_per_atom": 6.0, "centre_eV": -9.3, "lower_mark_eV": -9.3, "upper_mark_eV": -9.3}, "Hg 5d": {"electrons_per_atom": 10.0, "centre_eV": -5.38, "lower_mark_eV": -6.0, "upper_mark_eV": -3.4}, "Cl 3p": {"electrons_per_atom": 5.7, "centre_eV": -1.59, "lower_mark_eV": -3.7, "upper_mark_eV": -0.7}}, "shares_within_0.3_eV_of_the_valence_band_top_percent": {"Cl 3p": 78, "Hg 5d": 18, "Ca 3d": 1, "the rest": 2}, "shares_within_0.3_eV_of_the_conduction_band_bottom_percent": {"Cl 3p": 20, "the rest": 80}, "shares_of_the_highest_filled_state_percent": {"Cl 3p": 81, "Hg 5d": 18, "the rest": 1}, "shares_of_the_lowest_empty_state_percent": {"Cl 3p": 15, "the rest": 85}}, "ground_state": {"method": "r²SCAN+rVV10", "program": "our DFT code", "energy_above_hull_meV_per_atom": 43, "magnetic_order": "none"}, "notes_on_the_results": {"notes": ["The highest energy at which Rb 4p holds most of the states is −9.24 eV, and the next band begins 3.15 eV above that.", "The rest of the states lies in shells that aren't named, such as most elements' outer s, or in no orbital, as between the atoms. At the conduction-band bottom it is so large that the named shells are a poor description. Most metals' empty p shells aren't projected on, so their neighbours' counts and shares take in part of that weight."]}, "run_times": {"this_property": ["Our DFT code, r²SCAN+rVV10 single point with density of states, 2 runs (15 atoms, 48 k-points, 486-point k-mesh for the density of states): 30 to 34 s each on 16 vCPUs (Intel Xeon).", "Of these, the runs added for the analysis of the shells (methods run: r²SCAN+rVV10) used 9.1 vCPU-minutes.", "Of these, the runs added for the analysis of the band edges (methods run: r²SCAN+rVV10) used 8.0 vCPU-minutes.", "A calculation may also rest on runs that weren't added for it."]}}